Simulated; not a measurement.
{"formula": "CaPt2", "space_group": "Fd-3m", "property": "electron–phonon coupling and superconductivity", "method": {"name": "Harmonic phonons and their coupling to the electrons by linear response in PBEsol, with spin–orbit coupling, and then the isotropic Eliashberg equations, with an assumed μ* of 0.13, the conventional value (arXiv:cond-mat/9604124), which we take at the phonons' root mean square energy", "program": "dft", "known_error": "In our tests on 11 heavy superconductors it gave 0.4 to 3.4 times the measured transition temperatures, and typically 0.8 times."}, "notes": ["The mesh of phonons stands for a supercell 13 Å wide. The electrons' smearing of 0.4 eV, with which the phonons were calculated, can hide a weak charge-density wave. For the sums over the Fermi surface, the phonons and their coupling were interpolated onto a much denser mesh.", "Our own script gets the gap at 0 K, which is Δ and not 2Δ, from the isotropic transition by Mitrović's fit, the coherence length from that gap, and the penetration depth from λ and the plasma energy, as means over directions for a crystal without defects.", "It's in PBEsol since we don't run r²SCAN's linear response with spin–orbit coupling."], "caution": "Some of these results are doubtful; see the notes after them.", "structure": {"origin_choice": 2, "cell": {"a": 7.652}, "sites": [["Ca", "8a", 0.125, 0.125, 0.125], ["Pt", "16d", 0.5, 0.5, 0.5]], "relaxed_in": "r²SCAN", "starting_structure": "a calculated one from the Materials Project"}, "values": {"electron_phonon_coupling_lambda": 0.47, "lambda_by_the_element_that_moves": {"Ca": 0.05, "Pt": 0.43}, "three_lowest_branches_share_of_lambda_percent": 19, "most_strongly_coupled_share_of_the_zone_that_gives_half_of_lambda_percent": 40, "superconducting_temperature_K": 0.68, "superconducting_temperature_at_other_mu_star_K": {"0.10": 1.3, "0.16": 0.32}, "superconducting_temperature_anisotropic_K": 0.78, "superconducting_temperature_by_mcmillans_formula_K": 0.76, "superconducting_temperature_by_allen_and_dynes_formula_K": 0.77, "superconducting_gap_meV": 0.1, "london_penetration_depth_nm": 57, "coherence_length_nm": 540, "sommerfeld_coefficient_with_phonon_enhancement_mJ_per_K2_per_mol_of_formula_units": 8.3, "states_of_both_spins_at_fermi_level_per_eV_per_atom": 0.8, "plasma_energy_eV": 4.2, "root_mean_square_fermi_speed_1e6_m_per_s": 0.39, "coupling_weighted_logarithmic_mean_phonon_energy_meV": 12, "coupling_weighted_root_mean_square_phonon_energy_meV": 13, "lambda_times_mean_square_phonon_energy_meV2": 85, "phonon_energy_below_which_half_of_lambda_lies_meV": 12, "highest_phonon_energy_meV": 28}, "ground_state": {"method": "r²SCAN", "program": "dft", "energy_above_hull_meV_per_atom": 0, "magnetic_order": "none"}, "notes_on_the_results": {"notes": ["The values aren't for the structure given, but for the one to which it relaxes again in PBEsol without spin–orbit coupling, where its volume is 1.9% smaller.", "The density of states is averaged over much less than 0.1 eV, and a mean over that range differs from it.", "The anisotropic transition temperature is from equations that let the gap vary over the Fermi surface, and follow the density of states away from the Fermi level. At a quarter of that temperature, the middle 90% of the states at the Fermi level have gaps of 0.099 to 0.132 meV, a spread of 28% of their mean. With a transition under 1 K, that spread is unsure, and isn't among the values.", "With an eighth of the points on the mesh for the Fermi surface, λ comes out within 1%, and the transition within 0.1 K. The full mesh's density of states is within 3% of the converged one. The phonons' own mesh wasn't refined. At q = (0.5, 0.5, 0.5) in the reciprocal axes of the cell that is given, where a distortion would double the primitive cell, the phonons are merely interpolated, so an instability there could be missed.", "The Fermi level lies on a narrow peak, where the density of states is 27% above its mean over about 0.2 eV either way. The smeared phonons don't feel that peak, and scattering would wash it out, so λ may be too high."]}, "run_times": {"this_property": ["PBEsol single point, 2 runs (6 atoms): 5 s (5×5×5 k-mesh) and 9 s (9×9×9 k-mesh) on 4 vCPUs (Intel Xeon).", "PBEsol relaxation (6 atoms, 7×7×7 k-mesh, 5 steps): 8 s on 4 vCPUs (Intel Xeon).", "PBEsol+SOC DFPT electron–phonon coupling with its ground state, Boltzmann resistivity and Eliashberg equations (6 atoms, 432 k-points, 16-point q-mesh, 8,192-point fine k- and q-mesh): 27 min on 60 vCPUs (Intel Xeon).", "Together these used 27 vCPU-hours."]}}